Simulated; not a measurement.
{"formula": "Ba3B6O11F2", "space_group": "P2_1", "property": "surface energy and band edges", "of": {"face": "(1 0 -1)", "terminations": ["O, with Ba at 0.14 Å, O at 0.30 Å and B at 0.65 Å beneath it as cut", "3 O, with O at 0.09 Å beneath it as cut"]}, "method": {"name": "r²SCAN on a slab, with HSE06 for the band edges that are marked so", "program": "dft", "known_error": "In our tests on ten faces, ionisation energies were on average 0.4 eV off in HSE06 and 0.8 in r²SCAN, and up to 1.1 and 1.7 too low (MgO), and seven faces' affinities 0.3 and 0.4 eV off on average, and up to 0.9 and 1.2; the surface energy is untested."}, "notes": ["The band edges are the crystal's own, and leave out the face's states in the gap, which either side may hold.", "The cut breaks 11.1 Ba–O (2.72 to 3.16 Å), 3.3 B–O (1.44 to 1.51 Å) and 1.1 Ba–F (2.53 Å) bonds per nm², for the two new faces together.", "The slab's two sides differ, so its energy and stress are their means, and any pair of numbers is in the order of the terminations.", "The slab is bare and stoichiometric. A learned potential (PET-OMat) chose its cut and starting positions, from which r²SCAN relaxed it, with its middle held. A reconstruction may have been missed.", "The remaining notes are on the crystal's structure and ground state.", "The gap in r²SCAN is typically 20 to 30% too narrow, by our tests."], "caution": "Some of these results are doubtful; see the notes after them.", "values": {"mean_surface_energy_J_per_m2": 0.64, "ionisation_energy_eV": [5.65, 6.74], "electron_affinity_eV": [-0.28, 0.8], "ionisation_energy_hse06_eV": [6.48, 7.6], "electron_affinity_hse06_eV": [-0.6, 0.52], "filled_surface_states_above_valence_top_eV": 0.65, "mean_tensile_surface_stress_averaged_over_directions_N_per_m": 0.3, "outer_atoms_move_out_from_slab_middle_A": [{"O": -0.05}, {"O": {"least": -0.26, "greatest": -0.1}}]}, "structure": {"cell": {"a": 6.571, "b": 8.521, "c": 9.696, "beta": 101.27}, "sites": [["Ba", "2a", 0.0054, 0, 0.2398], ["Ba", "2a", 0.4363, 0.1537, 0.9649], ["Ba", "2a", 0.4383, 0.6465, 0.4578], ["B", "2a", 0.0052, 0.3202, 0.4524], ["B", "2a", 0.0791, 0.6274, 0.1358], ["B", "2a", 0.0821, 0.8528, 0.9338], ["B", "2a", 0.0916, 0.0959, 0.6349], ["B", "2a", 0.289, 0.3818, 0.2026], ["B", "2a", 0.3091, 0.8596, 0.7335], ["O", "2a", 0.0067, 0.6761, 0.2648], ["O", "2a", 0.0538, 0.4765, 0.4483], ["O", "2a", 0.0578, 0.022, 0.9584], ["O", "2a", 0.1164, 0.2917, 0.1582], ["O", "2a", 0.1214, 0.773, 0.0692], ["O", "2a", 0.1415, 0.2207, 0.535], ["O", "2a", 0.1765, 0.7612, 0.6237], ["O", "2a", 0.2618, 0.8214, 0.8687], ["O", "2a", 0.2841, 0.5414, 0.1864], ["O", "2a", 0.2876, 0.0241, 0.6958], ["O", "2a", 0.4704, 0.307, 0.2637], ["F", "2a", 0.3583, 0.4359, 0.8874], ["F", "2a", 0.3675, 0.933, 0.3863]], "relaxed_in": "r²SCAN", "starting_structure": "a measured one from the Crystallography Open Database", "slab": {"atoms": 132, "thickness_A": 17.7, "surface_cell": {"a": 8.52, "b": 10.6, "gamma": 90.0}}}, "ground_state": {"method": "r²SCAN", "program": "dft", "energy_above_hull_meV_per_atom": 0, "magnetic_order": "none"}, "notes_on_the_results": {"notes": ["Relaxing moves F atoms by up to 1.3 Å, so the values are of a face that has rearranged, and may no longer end as it was cut.", "The slab's lowest empty level lies 0.9 eV below the crystal's conduction band. It isn't counted as a state of the face, since it is bound by under 0.7 eV, if at all, and so probably spreads into the vacuum."]}, "run_times": {"this_property": ["The learned potential PET-OMat, first guess at the structure, which DFT may not use (44 atoms): 15 s on 4 vCPUs (AMD EPYC).", "The learned potential PET-OMat, screening and relaxations of candidate slabs, 5 runs: from 3.0 min (at most 128 atoms, 1 face) to 11 min (at most 200 atoms, 8 faces) on 16 vCPUs, summing to 35 min.", "r²SCAN single point, 21 runs: from 10 s (44 atoms, 32 k-points) to 8.4 min (132 atoms, 45 k-points, cell with vacuum) on 16 vCPUs, summing to 27 min.", "r²SCAN relaxation in a fixed cell, 8 runs (cell with vacuum): from 43 s (88 atoms, 4 k-points, 8 steps) to 94 s (132 atoms, 6 k-points, 7 steps) on 16 vCPUs (AMD EPYC), summing to 8.9 min.", "r²SCAN single point with band energies, 4 runs (132 atoms, cell with vacuum): from 2.9 min to 3.7 min (both of those: 6 k-points, bands at 17 k-points) on 16 vCPUs (AMD EPYC), summing to 13 min.", "r²SCAN single point with band energies, 2 runs (44 atoms, bands at 1 k-point): 31 s (12 k-points) and 38 s (16 k-points) on 4 vCPUs (AMD EPYC).", "HSE06 single point with band energies (44 atoms, 12 k-points, bands at 1 k-point): 52 s on 16 vCPUs (AMD EPYC).", "HSE06 single point, 3 runs (88 atoms, 4 k-points, cell with vacuum): 80 s to 1.9 min each on 16 vCPUs (AMD EPYC), summing to 5.0 min.", "Together these used 24 vCPU-hours.", "These runs were for 6 cuts of its faces together."]}}